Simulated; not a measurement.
{"formula": "Sr2MgZn2", "space_group": "P4/mbm", "property": "orbital make-up of the electronic states", "method": {"name": "r²SCAN, with Löwdin's projections of the states", "program": "our DFT code", "known_error": "In our tests on 61 crystals, our DFT code and VASP agreed within 0.05 eV on a centre and 1 point on a share nine times in ten, but another choice of orbitals often changes a share by 10 to 60% of itself, and typically moves a centre by 0.1 eV, or by 0.3 for an early metal's d and 0.7 for a metal's p."}, "notes": ["Our DFT code projects the states on free atoms' orbitals, made orthogonal by Löwdin's method, and our own script averages over energy, so counts and shares are approximate.", "A shell's centre is the mean energy of the middle 80% of its filled states, over all its element's atoms, and its marks are the means around their 10% and 90% points. Its count includes its share of the bonds, so a formally empty shell has one too.", "In our tests against measurement (in arXiv:1505.05245 and arXiv:2007.11150), r²SCAN put the d states of Zn and Cd 1.6 to 3.2 eV too high.", "Energies are from the Fermi level, and states are counted down to −17 eV. A shell may have gaps between its marks, so its centre is a mean and needn't be a level. Weight in a distant band can pull a mark far out, and the centre too.", "Densities of states are of both spins, and are converged to about 5%, except beside narrow peaks and in dips. Those at the Fermi level are averaged over about 0.1 eV, so beside a steep edge they take in its tail.", "The empty d shell of Sr is projected on for the shares, and not for the counts.", "The d shell of Sr is wide enough to take in part of the neighbours' states, so its weight at the Fermi level can be too high."], "caution": "Some of these results are doubtful; see the notes after them.", "values": {"filled_shells": {"Zn 3d": {"electrons_per_atom": 10.0, "centre_eV": -7.39, "lower_mark_eV": -7.7, "upper_mark_eV": -7.2}}, "states_at_the_fermi_level_per_eV_per_atom": 0.87, "mean_states_per_eV_per_atom_in_ranges_from_the_fermi_level": {"−1.5 to 0 eV": 0.51, "−0.3 to 0 eV": 0.8, "0 to 0.3 eV": 0.8, "0 to 1.5 eV": 0.71}, "shares_at_the_fermi_level_percent": {"Sr 4d": 53, "the rest": 46}, "states_at_the_fermi_level_per_eV_per_atom_of_its_element": {"Sr 4d": 1.16, "Zn 3d": 0.006}}, "structure": {"cell": {"a": 8.195, "c": 4.421}, "sites": [["Sr", "4g", 0.1848, 0.6848, 0], ["Mg", "2b", 0, 0, 0.5], ["Zn", "4h", 0.3899, 0.8899, 0.5]], "relaxed_in": "r²SCAN", "starting_structure": "a calculated one from the Alexandria database"}, "ground_state": {"method": "r²SCAN", "program": "our DFT code", "energy_above_hull_meV_per_atom": 50, "magnetic_order": "none"}, "notes_on_the_results": {"notes": ["Within 1.5 eV of the Fermi level the density of states, per eV and atom and averaged over about 0.1 eV, is highest (0.96) at +0.35 eV. Within 1.5 eV of the Fermi level it is lowest (0.31) at −1.35 eV.", "The rest of the states lies in shells that aren't named, such as most elements' outer s, or in no orbital, as between the atoms. At the Fermi level it is so large that the named shells are a poor description. Most metals' empty p shells aren't projected on, so their neighbours' counts and shares take in part of that weight.", "The remaining notes are on the crystal's structure and ground state.", "Another structure of this formula, one from Alexandria in space group C2/c, lies 41 meV per atom below the crystal."]}, "run_times": {"this_property": ["Our DFT code, r²SCAN single point with density of states, 2 runs (10 atoms, 200 k-points, 960-point k-mesh for the density of states): 19 to 48 s each on 16 vCPUs (Intel Xeon).", "Of these, the runs added for the analysis of the shells (methods run: r²SCAN) used 5.1 vCPU-minutes.", "Of these, the runs added for the analysis of the Fermi level (methods run: r²SCAN) used 13 vCPU-minutes.", "A calculation may also rest on runs that weren't added for it."]}}